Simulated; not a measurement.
{"formula": "Rb2NaUSe4", "space_group": "P2/m", "property": "band gap", "method": {"name": "HSE06, without phonons or spin–orbit coupling", "program": "dft", "known_error": "We have no test on such magnets, and in our tests on four magnetic dioxides of actinides HSE06 missed the measured gap by 0.3 eV on average."}, "notes": ["Whether the gap is direct is judged in the zone of the magnetic cell, which is twice as large as the crystal's primitive cell and folds its bands.", "Spin–orbit coupling, which is left out, splits a partly filled f shell, and may change this gap markedly.", "The remaining notes are on the crystal's structure and ground state.", "A partly filled 5f shell has several states in r²SCAN, and a calculation can end in one that is up to 0.1 eV per atom above the lowest, with another gap and another ranking of the magnetic orders.", "The ground state's moments on uranium are the spins alone, without the orbital moments that spin–orbit coupling brings. The real moments on uranium, and their order, may be quite different, or they may vanish.", "r²SCAN puts the filled 5f levels of uranium too high and the empty ones too low, so the real gap may be much wider than r²SCAN's.", "r²SCAN+rVV10 can choose the wrong magnetic order, or give one to a crystal that really has none."], "structure": {"cell": {"a": 7.338, "b": 4.305, "c": 8.144, "beta": 107.28}, "sites": [["Rb", "1a", 0, 0, 0], ["Rb", "1e", 0.5, 0.5, 0], ["Na", "1f", 0, 0.5, 0.5], ["U", "1g", 0.5, 0, 0.5], ["Se", "2m", 0.2646, 0, 0.6952], ["Se", "2n", 0.287, 0.5, 0.3072]], "relaxed_in": "r²SCAN+rVV10", "starting_structure": "a calculated one from the Alexandria database"}, "values": {"band_gap_eV": 1.79, "gap_type": "direct", "least_direct_gap_eV": 1.79, "band_gap_with_spin_orbit_eV": null}, "ground_state": {"method": "r²SCAN+rVV10", "program": "dft", "energy_above_hull_meV_per_atom": 16, "band_gap_eV": 0.94, "band_gap_with_spin_orbit_eV": 0.8, "magnetic_order": "antiferromagnetic"}, "notes_on_the_results": {"notes": ["HSE06 with spin–orbit coupling isn't set up here for magnets. The change that the coupling makes in r²SCAN+rVV10 would leave a gap of 1.64 eV, but what it does to this partly filled shell there needn't hold in HSE06."]}, "run_times": {"this_property": ["HSE06 single point with band energies (16 atoms, 24 k-points, bands at 8 k-points, spin-polarised): 18 min on 16 vCPUs (Intel Xeon).", "HSE06 single point with band energies (16 atoms, 24 k-points, bands at 8 k-points, spin-polarised): 9.3 min on 32 vCPUs (AMD EPYC).", "PBEsol+U single point, 2 runs (16 atoms, 6 k-points, spin-polarised): 15 to 32 s each on 4 vCPUs (Intel Xeon).", "PBEsol+U search for the lowest filling of the orbitals (16 atoms, 6 k-points, spin-polarised, light settings): 80 s on 4 vCPUs (Intel Xeon).", "Together these used 10 vCPU-hours."]}}